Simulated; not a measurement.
{"formula": "RbNaZn2P2", "space_group": "P-3m1", "property": "elastic stiffness", "method": {"name": "r²SCAN, from the stresses under strains of about 1% with the atoms relaxed, at 0 K", "program": "dft", "known_error": "In our tests of r²SCAN on semiconductors and insulators without moments, the bulk modulus was typically 6% from the measured one (167 crystals), and the shear modulus 4%, mostly too high (57)."}, "notes": ["The constants are the independent ones, in Voigt's notation, with x along a and y in the plane of a and b.", "The first three moduli are a polycrystal's, as Hill's means of Reuss's and Voigt's bounds, and they give the sound speeds and the Debye temperature. The hydrostatic bulk modulus is a single crystal's, in the limit of zero pressure. The minimum conductivity is Cahill's estimate of what vibrations alone would carry in the same solid fully disordered, at high temperature, and isn't the crystal's.", "An elastically stable crystal can still have unstable vibrations.", "The remaining notes are on the crystal's structure and ground state.", "The gap in r²SCAN is typically 20 to 30% too narrow, by our tests."], "values": {"bulk_modulus_GPa": 42.7, "shear_modulus_GPa": 30.2, "young_modulus_GPa": 73.4, "poisson_ratio": 0.21, "elastically_stable": true, "elastic_constants_GPa": {"C11": 133, "C12": 36.2, "C13": 12.8, "C33": 48.9, "C44": 18.8, "C14": 5.3}, "density_g_per_cm3": 3.64, "hydrostatic_bulk_modulus_GPa": 36.8, "bulk_modulus_bounds_GPa": [36.8, 48.7], "shear_modulus_bounds_GPa": [26.4, 34.0], "universal_anisotropy_index": 1.8, "bulk_over_shear_modulus": 1.41, "young_moduli_along_x_y_z_GPa": [119, 119, 47.0], "linear_compressibilities_along_x_y_z_per_TPa": [4.55, 4.55, 18.1], "longitudinal_sound_speed_km_per_s": 4.77, "transverse_sound_speed_km_per_s": 2.88, "mean_sound_speed_km_per_s": 3.18, "debye_temperature_K": 334, "minimum_lattice_thermal_conductivity_W_per_m_K": 0.73}, "structure": {"cell": {"a": 4.046, "c": 9.678}, "sites": [["Rb", "1a", 0, 0, 0], ["Na", "1b", 0, 0, 0.5], ["Zn", "2d", "1/3", "2/3", 0.2854], ["P", "2d", "1/3", "2/3", 0.7206]], "relaxed_in": "r²SCAN", "starting_structure": "a calculated one from the Open Quantum Materials Database"}, "ground_state": {"method": "r²SCAN", "program": "dft", "energy_above_hull_meV_per_atom": 0, "magnetic_order": "none"}, "run_times": {"this_property": ["r²SCAN relaxation in a fixed cell for the elastic constants, 4 runs (6 atoms, 144 k-points): from 16 s (3 steps) to 22 s (4 steps) on 4 vCPUs (Intel Xeon), summing to 72 s."]}}